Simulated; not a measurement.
{"title": "Co-reactant's ligand exchange, on α-cristobalite SiO₂(101) with 4.9 single silanols per nm²: first Si₂Cl₆ binds at O–H and loses Cl as HCl; and in this step H₂Se replaces the grafted group's Cl with SeH, releasing HCl", "sort": "co-reactant's ligand exchange", "process": "Steps of this sort occur in a co-reactant's half-cycle of atomic layer deposition. These molecules and this surface are one of many combinations that were calculated for comparison, and need not be a working process.", "equation": "O–Si(SiCl₃)Cl₂* + H₂Se → O–Si(SiCl₃)Cl(SeH)* + HCl", "notation": "A star marks what is bound to the surface. The atoms before a grafted atom count the surface's hydrogens that its ligands have taken, and it may be bonded to more. SiCl₃ is trichlorosilyl.", "surface": "α-cristobalite SiO₂(101) with 4.9 single silanols per nm², carrying the product of O–H* + Si₂Cl₆ → O–Si(SiCl₃)Cl₂* + HCl. Its Si atom is bonded to one O of the face's own", "molecules": ["Si₂Cl₆, hexachlorodisilane (HCDS)", "H₂Se, hydrogen selenide", "HCl, hydrogen chloride"], "series": [{"series": "on α-cristobalite SiO₂(101) with 4.9 single silanols per nm²: first a precursor of Si binds at O–H and loses Cl as HCl; and in this step H₂Se replaces the grafted group's Cl with SeH, releasing HCl", "what_changes": "the rest of the precursor", "here": "Si₂Cl₆"}, {"series": "on α-cristobalite SiO₂(101) with 4.9 single silanols per nm²: first Si₂Cl₆ binds at O–H and loses Cl as HCl; and in this step HY replaces the grafted group's Cl with Y, releasing HCl", "what_changes": "the molecule HY", "here": "H₂Se"}], "method": {"slab": "The slab was cut from the bulk crystal, with two sheets of tetrahedra. Its lowest layers are held at the bulk's places, and their cut bonds are capped with H. Its top was annealed with the learned potential PET-MAD-S 1.6, and r²SCAN+rVV10 then chose among several forms. The cell has r²SCAN+rVV10's own lattice constants. For this record DFT relaxed all but the 40 held atoms of the slab's 118 (Si₃₄H₁₅O₆₄Cl₅), in a periodic cell of 12.86 by 12.86 Å at 99° (1.63 nm²) that is 25 Å high. Any DFT that went into making the slab beforehand, as for its lattice constants, was done in our DFT code, another plane-wave PAW code.", "dft": "Plane-wave PAW DFT in VASP 6.6.1, with a cutoff of 500 eV, the Γ point alone, Gaussian smearing of 0.01 eV and a dipole correction. Each gas is one molecule in a box, at the same cutoff. The PAW datasets are VASP's Cl_h, H_GW, O_GW_new, Se_GW and Si, whose projectors are applied in real space on slabs. Structures were converged on r²SCAN+rVV10's own forces, to 0.03 eV/Å unless a doubt says otherwise, by our optimiser, in which a learned potential only chooses the next point. Each energy is then a single point from a fresh start, with its total moment held at a whole number. Where a closed shell on a slab had orbitals that polarise easily, or a narrow gap, a start with opposed moments was tried too, and a triplet if that won, if the gap was narrow or, in r²SCAN+rVV10, if one atom had filled and empty levels close together. A molecule with a small gap was tried at other total moments. Other methods began from r²SCAN+rVV10's moments, and on a slab kept an open shell's total. The lowest state is given, and that search can miss a lower one. The values in HSE06-D3(BJ), rev-vdW-DF2 and RPBE are such single points on r²SCAN+rVV10's structures, and not those methods' own minima or saddles. RPBE has no dispersion term, so can put a state that dispersion binds, as it does a large adsorbed molecule, far too high. Short launches in RPBE start each run, seed its spins, and print the charges of r²SCAN+rVV10's orbitals, which they then hold still. Their energies and forces, of which VASP can warn, aren't used.", "search": "Paths were searched with the potential PET-MAD (PET-MAD-S 1.6, learned from r²SCAN without spin), with D3(BJ) added. From 5 choices of reacting atoms it relaxed 206 poses with the bonds half made, tried to climb from 32 of them to saddles, and drove the bonds from 20 other starts, and found 46 paths, repeats included. The choices were of these sorts: at the grafted Si, with the molecule's hydrogen going straight to the Cl; at the grafted Si, with the molecule's proton passed on by an OH bonded to one Si. A second learned potential made 178 further searches for saddles and relaxed 200 poses of the adsorbed gas. The path that is given began as the second potential's proposal. 9 of the lowest paths were then tried in DFT. The record gives one that runs downhill from the gas if there is one, and otherwise the lowest, preferring those without side reactions. Each saddle has a negative curvature in DFT, and was followed down on both sides. A lower path, or another reaction altogether, may exist. Any barrier between the gas and the path's start wasn't searched for in DFT.", "clusters": "A value “on a cluster” is the slab's in HSE06-D3(BJ), plus the named method's less HSE06-D3(BJ)'s on H10Cl2O2SeSi3, which is cut from each structure around the reacting atoms, with H on its 7 cut bonds. A gas is its own cluster. Those runs are PySCF's, all-electron and scalar-relativistic (X2C), with density fitting and no counterpoise correction. The functionals are in x2c-TZVPPall with added diffuse functions, and the VV10 and rVV10 terms are evaluated on densities that were converged without them. CCSD(T) is on restricted Hartree–Fock orbitals in x2c-TZVPPall, with a frozen core, and without the empty natural orbitals that MP2 and HSE06 hardly fill. MP2 adds those orbitals and the step to x2c-QZVPPall with diffuse functions, without extrapolating. Whatever the cluster leaves out, such as most of a molecule's binding by dispersion, stays the hybrid's. As a test of the cut, the change from r²SCAN+rVV10 to HSE06-D3(BJ) in the barrier differs by 0.01 eV between cluster and slab, or 1% of that value. In six other cases, ωB97M-V's values on a cluster lay a mean 0.07 eV (6%) from its values on the whole slab in our DFT code, mostly binding more, and 0.19 eV (25%) for one adsorption.", "zero_point_terms": "They are harmonic, from the vibrations of 11 atoms at and around the reacting bonds, with all the others held. Each is for r²SCAN+rVV10's own states, and needn't suit a method whose value is between others. DFT's are from central differences of 0.03 Å, which soften the turning of an X–H, so that a free H₂'s or HF's reads up to about 200i cm⁻¹. "}, "known_errors": ["This sort of step missed our check against measurements. Against 4 measured apparent activation energies, of silanes with silica's OH and of water with Al–CH₃, with zero-point terms added, r²SCAN+rVV10 was off by 0.27 eV on average (31% of their mean size), and too low in 2. On the same structures the error was 0.26 eV (30%) in HSE06-D3(BJ), 0.28 eV (33%) in rev-vdW-DF2, 0.48 eV (56%) in RPBE. Of 5 differences over 0.3 eV between those cases, r²SCAN+rVV10 had the right sign in 3, and was off by 0.45 eV (55%) on average. One reference was measured in supercritical CO₂, and one is our slope through two measured rates. No barrier of a metal precursor, or on a nitride, was checked. As a rough test of energies, one molecule's ligand exchanges in r²SCAN+rVV10 released this share of a whole cycle's measured heat, which includes the film's condensation: 72% for Al₂O₃. These checks, and any counts of repeated searches, are from calculations in our DFT code, another code. On our DFT code's structures for 81 cases, VASP's barriers and energies differed from that code's by a mean 0.016 eV in r²SCAN+rVV10 (1.4% of their mean size), by 0.009 eV or less in HSE06-D3(BJ) and RPBE (under 1%), and by 0.031 eV in rev-vdW-DF2 (3%). In the 38 quickest of 64 cases that were repeated whole, r²SCAN+rVV10's values differed by a median 0.013 eV (1%). But three of those searches ended with another path or site, and had values up to fourfold, or 1.5 eV, apart.", "In 97 random steps of this kind, searched with one potential, a second search with twice the tries found a path more than 0.1 eV lower, or one with no barrier, in 16, where barriers averaged 0.9 eV. Three slower ones hadn't ended, and neither search can find a mechanism that wasn't among its routes.", "In our DFT code, a finer k-mesh moved barriers and reaction energies by under 0.01 eV on average (under 1%), and by 0.17 eV at most.", "Energies are electronic ones, extrapolated to no smearing, with no zero-point, thermal or entropy terms and no spin–orbit coupling. They hold for this slab and coverage, and the slab's size wasn't varied for this case."], "reacting_bonds": {"site_and_mechanism": "at the grafted Si, with the molecule's proton passed on by an OH bonded to one Si", "bonds_to_form": ["Si112–Se119", "H120–O98", "H102–Cl118"], "bonds_to_break": ["Se119–H120", "O98–H102", "Si112–Cl118"]}, "outcome": "One saddle was found on the path.", "values": [{"quantity": "barrier", "definition": "The energy of the saddle less that of the adsorbed complex. The path itself starts 0.23 eV above the latter, and no barrier between those two was calculated.", "eV": {"r²SCAN+rVV10": 0.99, "CCSD(T) on a cluster": 1.29, "HSE06-D3(BJ)": 1.03, "rev-vdW-DF2": 0.89, "RPBE": 1.09, "ωB97M-V on a cluster": 1.18}, "agreement": "The slab's 3 methods with dispersion span 0.14 eV, or 14% of r²SCAN+rVV10's value.", "zero_point_term_to_add_eV": {"r²SCAN+rVV10": -0.01}}, {"quantity": "saddle's energy from the gas", "definition": "The energy of the saddle less that of the reactants apart. It's negative where the saddle lies below the gas's level.", "eV": {"r²SCAN+rVV10": 0.52, "CCSD(T) on a cluster": 0.83, "HSE06-D3(BJ)": 0.51, "rev-vdW-DF2": 0.44, "RPBE": 1.08, "ωB97M-V on a cluster": 0.72}, "agreement": "The slab's 3 methods with dispersion agree on the sign, and span 0.08 eV, or 15% of r²SCAN+rVV10's value. RPBE, without dispersion, has the same sign as r²SCAN+rVV10.", "zero_point_term_to_add_eV": {"r²SCAN+rVV10": 0.06}}, {"quantity": "reverse barrier", "definition": "The energy of the saddle less that of the path's end.", "eV": {"r²SCAN+rVV10": 0.72, "CCSD(T) on a cluster": 0.99, "HSE06-D3(BJ)": 0.83, "rev-vdW-DF2": 0.67, "RPBE": 0.94, "ωB97M-V on a cluster": 0.87}, "agreement": "The slab's 3 methods with dispersion span 0.16 eV, or 22% of r²SCAN+rVV10's value.", "zero_point_term_to_add_eV": {"r²SCAN+rVV10": -0.01}}, {"quantity": "adsorption energy", "definition": "The energy of the adsorbed complex less that of the reactants apart. It's negative where the gas binds, before it reacts. Only places near the reacting sites were searched.", "eV": {"r²SCAN+rVV10": -0.46, "CCSD(T) on a cluster": -0.45, "HSE06-D3(BJ)": -0.52, "rev-vdW-DF2": -0.45, "RPBE": -0.01, "ωB97M-V on a cluster": -0.46}, "agreement": "The slab's 3 methods with dispersion agree on the sign, and span 0.07 eV, or 15% of r²SCAN+rVV10's value.", "zero_point_term_to_add_eV": {"r²SCAN+rVV10": 0.07}}, {"quantity": "reaction energy", "definition": "The energy of the products apart less that of the reactants apart. It's negative where the step releases energy. The surface after was relaxed from this path's end, and may not be in its lowest form.", "eV": {"r²SCAN+rVV10": 0.26, "CCSD(T) on a cluster": 0.25, "HSE06-D3(BJ)": 0.16, "rev-vdW-DF2": 0.2, "RPBE": 0.24, "ωB97M-V on a cluster": 0.25}, "agreement": "The slab's 3 methods with dispersion agree on the sign, and span 0.10 eV, or 38% of r²SCAN+rVV10's value. RPBE, without dispersion, has the same sign as r²SCAN+rVV10.", "zero_point_term_to_add_eV": {"r²SCAN+rVV10": 0.01}}, {"quantity": "reaction energy before anything leaves", "definition": "The energy of the path's end less that of the reactants apart.", "eV": {"r²SCAN+rVV10": -0.2, "CCSD(T) on a cluster": -0.15, "HSE06-D3(BJ)": -0.31, "rev-vdW-DF2": -0.23, "RPBE": 0.14, "ωB97M-V on a cluster": -0.16}, "agreement": "The slab's 3 methods with dispersion agree on the sign, and span 0.11 eV, or 55% of r²SCAN+rVV10's value. RPBE, without dispersion, has the opposite sign to r²SCAN+rVV10.", "zero_point_term_to_add_eV": {"r²SCAN+rVV10": 0.07}}, {"quantity": "desorption energy of what leaves", "definition": "The energy of the products apart less that of the path's end. It includes the surface's relaxation afterwards, and no barrier to it was searched for.", "eV": {"r²SCAN+rVV10": 0.46, "CCSD(T) on a cluster": 0.4, "HSE06-D3(BJ)": 0.48, "rev-vdW-DF2": 0.44, "RPBE": 0.1, "ωB97M-V on a cluster": 0.41}, "agreement": "The slab's 3 methods with dispersion agree on the sign, and span 0.04 eV, or 9% of r²SCAN+rVV10's value. RPBE, without dispersion, has the same sign as r²SCAN+rVV10.", "zero_point_term_to_add_eV": {"r²SCAN+rVV10": -0.06}}], "rate_constants": {"about": "log₁₀ of rates in s⁻¹ over one saddle at one site, by harmonic transition-state theory. Each takes its method's energies, and r²SCAN+rVV10's quantum vibrations of the atoms that the zero-point terms cover, with those under 50 cm⁻¹ raised to that. The spread is that of the methods with dispersion. It isn't the whole error, since tunnelling, other paths, anharmonic motion and the other atoms' entropy are left out. None is given where a barrier is too low for the theory, or from a molecule that the method binds by under 3kT. They haven't been checked against measurements, and aren't rates of growth or etching.", "tables": [{"of": "From the gas over the saddle. It's for a free site and an ideal gas at 1 Torr, and holds while adsorbed molecules mostly desorb again. None is given where they would mostly fill the site.", "rates": [{"celsius": 100, "log10_per_second": {"r²SCAN+rVV10": -7.2, "CCSD(T) on a cluster": -11.4, "HSE06-D3(BJ)": -7.1, "rev-vdW-DF2": -6.0, "RPBE": -14.7, "ωB97M-V on a cluster": -9.8}, "spread_in_decades": 5.4}, {"celsius": 200, "log10_per_second": {"r²SCAN+rVV10": -5.6, "CCSD(T) on a cluster": -8.9, "HSE06-D3(BJ)": -5.5, "rev-vdW-DF2": -4.7, "RPBE": -11.6, "ωB97M-V on a cluster": -7.7}, "spread_in_decades": 4.2}, {"celsius": 300, "log10_per_second": {"r²SCAN+rVV10": -4.6, "CCSD(T) on a cluster": -7.3, "HSE06-D3(BJ)": -4.5, "rev-vdW-DF2": -3.8, "RPBE": -9.5, "ωB97M-V on a cluster": -6.3}, "spread_in_decades": 3.5}, {"celsius": 400, "log10_per_second": {"r²SCAN+rVV10": -3.9, "CCSD(T) on a cluster": -6.2, "HSE06-D3(BJ)": -3.8, "rev-vdW-DF2": -3.2, "RPBE": -8.0, "ωB97M-V on a cluster": -5.3}, "spread_in_decades": 3.0}]}, {"of": "From the adsorbed complex over the saddle. The molecule can desorb instead, so this doesn't rank gases by how readily they react.", "rates": [{"celsius": 100, "log10_per_second": {"r²SCAN+rVV10": -2.0, "CCSD(T) on a cluster": -6.0, "HSE06-D3(BJ)": -2.5, "rev-vdW-DF2": -0.6, "RPBE": null, "ωB97M-V on a cluster": -4.6}, "spread_in_decades": 5.4}, {"celsius": 200, "log10_per_second": {"r²SCAN+rVV10": 0.7, "CCSD(T) on a cluster": -2.5, "HSE06-D3(BJ)": 0.3, "rev-vdW-DF2": 1.8, "RPBE": null, "ωB97M-V on a cluster": -1.3}, "spread_in_decades": 4.3}, {"celsius": 300, "log10_per_second": {"r²SCAN+rVV10": 2.4, "CCSD(T) on a cluster": -0.2, "HSE06-D3(BJ)": 2.1, "rev-vdW-DF2": 3.3, "RPBE": null, "ωB97M-V on a cluster": 0.8}, "spread_in_decades": 3.5}, {"celsius": 400, "log10_per_second": {"r²SCAN+rVV10": 3.7, "CCSD(T) on a cluster": 1.4, "HSE06-D3(BJ)": 3.4, "rev-vdW-DF2": 4.4, "RPBE": null, "ωB97M-V on a cluster": 2.2}, "spread_in_decades": 3.0}]}, {"of": "Backwards from the path's end over the saddle. The molecule can desorb instead, so this doesn't rank gases by how readily they react.", "rates": [{"celsius": 100, "log10_per_second": {"r²SCAN+rVV10": 1.9, "CCSD(T) on a cluster": -1.6, "HSE06-D3(BJ)": 0.5, "rev-vdW-DF2": 2.6, "RPBE": null, "ωB97M-V on a cluster": -0.1}, "spread_in_decades": 4.2}, {"celsius": 200, "log10_per_second": {"r²SCAN+rVV10": 3.9, "CCSD(T) on a cluster": 1.1, "HSE06-D3(BJ)": 2.8, "rev-vdW-DF2": 4.4, "RPBE": null, "ωB97M-V on a cluster": 2.3}, "spread_in_decades": 3.3}, {"celsius": 300, "log10_per_second": {"r²SCAN+rVV10": 5.1, "CCSD(T) on a cluster": 2.8, "HSE06-D3(BJ)": 4.2, "rev-vdW-DF2": 5.6, "RPBE": null, "ωB97M-V on a cluster": 3.8}, "spread_in_decades": 2.8}, {"celsius": 400, "log10_per_second": {"r²SCAN+rVV10": 6.0, "CCSD(T) on a cluster": 4.1, "HSE06-D3(BJ)": 5.3, "rev-vdW-DF2": 6.4, "RPBE": null, "ωB97M-V on a cluster": 4.9}, "spread_in_decades": 2.3}]}]}, "notes": ["A separate search over sites and conformers found no product of this equation alone that lies more than 0.05 eV below this path's.", "HSE06-D3(BJ)'s exact exchange is on VASP's coarser grid (PRECFOCK = Fast). "], "states": {"about": "All of these are r²SCAN+rVV10's, unless a key names another method. An atom's number is its place in the cell, and a bonded neighbour is any atom within about 1.3 times the sum of the covalent radii, which at a saddle can be a mere contact. Energies count from the surface before the step, with any arriving gas far away. An imaginary wavenumber is from DFT's curvature along a direction that the optimiser's model gave, so its size is roughly a lower limit. Stiff vibrations are the harmonic ones above 1300 cm⁻¹, of the atoms around the reacting bonds alone. A slab's gap and edges are those of the whole thin slab at its k-points, surface states and underside included, so they aren't the material's own. Where a molecule has no bound empty level, its LUMO is a state of its box. The dipole is the whole cell's, and is positive where its positive end is on top. Bader's charges are from VASP's smooth valence density, in basins that critic2 found, and in tests lay up to 0.23 e from those of our DFT code (about 6% of Si's, and 10% of H's). Bader's charges are left out where their basins were doubtful, and on a slab with covalent bonds between like atoms, where their signs can mislead. Hirshfeld's are on another scale, and are usually several times smaller. ", "in_order": [{"state": "the surface before the step", "is": "a minimum", "lengths_Å": {"H102–Cl118": 2.85, "O98–H102": 0.96, "Si112–Cl118": 2.05}, "stiff_vibrations_per_cm": [3811], "bonded_neighbours_Å": {"O98": "H102 0.96, Si74 1.63", "H102": "O98 0.96", "Si112": "O105 1.61, Cl117 2.03, Cl118 2.05, Si114 2.34", "Cl118": "Si112 2.05"}, "hirshfeld_charges_e": {"O98": -0.29, "H102": 0.16, "Si112": 0.33, "Cl118": -0.08}, "gap_eV": {"r²SCAN+rVV10": 6.02, "HSE06-D3(BJ)": 6.8}, "band_edges_from_the_vacuum_eV": {"r²SCAN+rVV10": {"highest_filled": -7.78, "lowest_empty": -1.76}, "HSE06-D3(BJ)": {"highest_filled": -8.32, "lowest_empty": -1.52}}, "dipole_e_Å": -0.11}, {"state": "the arriving gas", "is": "a molecule of H₂Se", "lengths_Å": {"Se119–H120": 1.47}, "stiff_vibrations_per_cm": [2447, 2455], "bonded_neighbours_Å": {"Se119": "H121 1.47, H120 1.47", "H120": "Se119 1.47"}, "bader_charges_e": {"Se119": 0.15, "H120": -0.07}, "hirshfeld_charges_e": {"Se119": -0.05, "H120": 0.03}, "homo_lumo_gap_eV": {"r²SCAN+rVV10": 5.62, "HSE06-D3(BJ)": 5.87}}, {"state": "the adsorbed complex", "is": "a minimum off the path, the lowest that was found with the gas whole, which may lie at another site", "energy_eV": -0.46, "lengths_Å": {"Se119–H120": 1.47, "Se119–H102": 2.42, "H120–O97": 2.31}, "stiff_vibrations_per_cm": [2394, 2424, 3449], "bonded_neighbours_Å": {"O97": "H101 0.97, Si73 1.62", "H102": "O98 0.98", "Se119": "H121 1.47, H120 1.47", "H120": "Se119 1.47"}, "bader_charges_e": {"O97": -1.48, "H102": 0.66, "Se119": 0.11, "H120": -0.01, "sum over the atoms from the gas": 0.05}, "hirshfeld_charges_e": {"O97": -0.28, "H102": 0.1, "Se119": 0.01, "H120": 0.03}, "gap_eV": {"r²SCAN+rVV10": 4.96, "HSE06-D3(BJ)": 5.7}, "dipole_e_Å": -0.17}, {"state": "the path's start", "is": "a minimum", "energy_eV": -0.24, "lengths_Å": {"Si112–Se119": 5.91, "H120–O98": 3.53, "H102–Cl118": 3.83, "Se119–H120": 1.47, "O98–H102": 0.96, "Si112–Cl118": 2.03}}, {"state": "the saddle", "is": "a saddle", "energy_eV": 0.52, "lengths_Å": {"Si112–Se119": 2.39, "H120–O98": 1.55, "H102–Cl118": 2.02, "Se119–H120": 1.56, "O98–H102": 0.99, "Si112–Cl118": 2.84}, "angles_deg": {"H120–Se119–Si112": 96, "Cl118–Si112–Se119": 75, "Se119–H120–O98": 167, "H102–O98–H120": 91, "O98–H102–Cl118": 149, "Si112–Cl118–H102": 96}, "stiff_vibrations_per_cm": [1493, 2264, 3183], "bonded_neighbours_Å": {"O98": "H102 0.99, Si74 1.64", "H102": "O98 0.99", "Si112": "O105 1.60, Cl117 2.08, Si114 2.35, Se119 2.39", "Cl118": "none", "Se119": "H121 1.49, H120 1.56, Si112 2.39", "H120": "Se119 1.56"}, "bader_charges_e": {"O98": -1.46, "H102": 0.68, "Si112": 2.03, "Cl118": -0.72, "Se119": -0.12, "H120": 0.24}, "hirshfeld_charges_e": {"O98": -0.24, "H102": 0.11, "Si112": 0.31, "Cl118": -0.24, "Se119": 0.18, "H120": 0.06}, "gap_eV": {"r²SCAN+rVV10": 4.68, "HSE06-D3(BJ)": 5.46}, "dipole_e_Å": -0.24}, {"state": "the path's end", "is": "a minimum", "energy_eV": -0.2, "lengths_Å": {"Si112–Se119": 2.27, "H120–O98": 0.98, "H102–Cl118": 1.32, "Se119–H120": 2.4, "O98–H102": 1.75, "Si112–Cl118": 5.91}, "stiff_vibrations_per_cm": [2288, 2443, 3422], "bonded_neighbours_Å": {"O98": "H120 0.98, Si74 1.64", "H102": "Cl118 1.32", "Si112": "O105 1.61, Cl117 2.04, Se119 2.27, Si114 2.35", "Cl118": "H102 1.32", "Se119": "H121 1.48, Si112 2.27", "H120": "O98 0.98"}, "bader_charges_e": {"O98": -1.48, "H102": 0.41, "Si112": 2.31, "Cl118": -0.42, "Se119": -0.54, "H120": 0.65}, "hirshfeld_charges_e": {"O98": -0.26, "H102": 0.08, "Si112": 0.3, "Cl118": -0.09, "Se119": -0.02, "H120": 0.11}, "gap_eV": {"r²SCAN+rVV10": 5.12, "HSE06-D3(BJ)": 5.87}, "dipole_e_Å": -0.07}, {"state": "the surface after the step", "is": "a minimum", "lengths_Å": {"Si112–Se119": 2.27, "H120–O98": 0.97, "Se119–H120": 2.47}, "stiff_vibrations_per_cm": [2298, 3556], "bonded_neighbours_Å": {"O98": "H120 0.97, Si74 1.62", "Si112": "O105 1.61, Cl117 2.04, Se119 2.27, Si114 2.34", "Se119": "H121 1.48, Si112 2.27", "H120": "O98 0.97"}, "bader_charges_e": {"O98": -1.49, "Si112": 2.29, "Se119": -0.55, "H120": 0.65}, "hirshfeld_charges_e": {"O98": -0.3, "Si112": 0.3, "Se119": -0.03, "H120": 0.11}, "gap_eV": {"r²SCAN+rVV10": 5.08, "HSE06-D3(BJ)": 5.83}, "band_edges_from_the_vacuum_eV": {"r²SCAN+rVV10": {"highest_filled": -6.99, "lowest_empty": -1.91}, "HSE06-D3(BJ)": {"highest_filled": -7.49, "lowest_empty": -1.67}}, "dipole_e_Å": -0.06}, {"state": "the leaving gas", "is": "a molecule of HCl", "lengths_Å": {"H102–Cl118": 1.28}, "stiff_vibrations_per_cm": [2971], "bonded_neighbours_Å": {"H102": "Cl118 1.28", "Cl118": "H102 1.28"}, "bader_charges_e": {"H102": 0.28, "Cl118": -0.28}, "hirshfeld_charges_e": {"H102": 0.11, "Cl118": -0.11}, "homo_lumo_gap_eV": {"r²SCAN+rVV10": 7.8, "HSE06-D3(BJ)": 8.31}}]}, "structures": {"about": "Positions in Å of the reacting groups and the atoms that hold them, with the vacuum along +z. The slab is periodic in its plane, so two bonded atoms may be printed a cell apart. The minima and saddles are r²SCAN+rVV10's.", "the path's start": "Si74 1.19 10.60 12.35; O98 1.31 11.18 13.86; H102 0.97 12.07 14.05; O105 4.91 11.59 14.20; Si112 5.21 11.73 15.77; Si114 5.80 13.93 16.31; Cl117 6.71 10.46 16.30; Cl118 3.52 11.27 16.80; Se119 1.92 6.84 16.23; H120 1.56 8.10 15.55; H121 2.96 6.59 15.23", "the saddle": "Si74 1.19 10.57 12.42; O98 1.29 10.94 14.01; H102 1.52 11.83 14.39; O105 4.90 11.61 14.13; Si112 4.89 11.43 15.73; Si114 5.38 13.37 16.95; Cl117 6.46 10.14 16.16; Cl118 2.47 12.93 15.80; Se119 3.17 9.84 16.21; H120 2.23 10.25 15.02; H121 3.88 8.80 15.43", "the path's end": "Si74 1.18 10.61 12.40; O98 1.26 11.21 13.91; H102 -0.05 11.88 14.87; O105 4.87 11.57 14.14; Si112 4.83 11.31 15.73; Si114 4.22 13.32 16.78; Cl117 6.68 10.71 16.32; Cl118 -1.02 12.19 15.70; Se119 3.24 9.76 16.23; H120 1.83 10.74 14.56; H121 3.92 8.83 15.29"}, "run_times": ["search for the lowest product with the learned potential PET-MAD and D3(BJ), 2 runs (120 to 121 atoms): 472 to 562 s each on 16 vCPUs (AMD EPYC).", "first guesses at the step's saddles with the learned potential PET-MAD and D3(BJ), 2 runs (120 to 121 atoms): 309 to 538 s each on 16 vCPUs (AMD EPYC).", "relaxations with a learned potential, and not DFT, 3 runs (118 to 121 atoms): 22 to 37 s each on one shared H100.", "checks of the proposed structures with the learned potential PET-MAD and D3(BJ), 3 runs (120 to 121 atoms): 33 to 153 s each on 8 vCPUs (AMD EPYC, Intel Xeon).", "search for the step's paths with the learned potential PET-MAD and D3(BJ) (121 atoms): 6,435 s on 16 vCPUs (AMD EPYC).", "searches for saddles and their ends with a learned potential, and not DFT, 3 runs (121 atoms): 32 to 117 s each on one shared H100.", "single points of a molecule or a capped cluster in HSE06-D3(BJ), ωB97M-V, r²SCAN+rVV10, in a triple-zeta basis, in PySCF, 7 runs (2 to 18 atoms): 8 to 165 s each on 8 vCPUs (AMD EPYC, Intel Xeon).", "CCSD(T) of a molecule or a capped cluster in a triple-zeta basis, with MP2 in a quadruple-zeta one, in PySCF, 5 runs (15 to 18 atoms): 199 to 1,241 s each on 16 vCPUs (AMD EPYC, Intel Xeon).", "CCSD(T) of a molecule or a capped cluster in a triple-zeta basis, with MP2 in a quadruple-zeta one, in PySCF, 2 runs (2 to 3 atoms): 8 to 9 s each on 8 vCPUs (AMD EPYC)."]}